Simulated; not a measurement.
{"formula": "Cs2NbI5Br", "space_group": "I4mm", "property": "magnetic ordering temperature, exchange couplings and magnons", "method": {"name": "r²SCAN+rVV10 fit to collinear orders' energies, with a classical Monte Carlo", "program": "The DFT code and UppASD 6.0.2", "known_error": "On insulators in our tests, it came within a quarter of the measured ordering temperature for 8 of 17, and was mostly too high."}, "notes": ["The couplings are from the energies of collinear orders, with the relaxed crystal held. 10 runs were made, in cells of up to 36 atoms. The k-meshes have 16 to 36 points.", "The Curie–Weiss temperature is much rougher than an ordering temperature, and can have the wrong sign where couplings compete.", "A coupling's neighbours are the number of such pairs that an atom of its first site has, on average.", "With the same couplings, quantum spins S would have mean-field and Curie–Weiss temperatures (S + 1)/S times as large as these classical ones.", "The values leave out spin–orbit coupling.", "The remaining notes are on the crystal's structure and ground state.", "Without a U, the gap in r²SCAN+rVV10 of a compound with moments on an open d shell can be several times too narrow.", "r²SCAN+rVV10 can choose the wrong magnetic order, or give one to a crystal that really has none."], "caution": "Some of these results are doubtful; see the notes after them.", "values": {"neel_temperature_K": 8.8, "mean_field_temperature_K": 21, "curie_weiss_temperature_K": -21, "model_keeps_the_order": true, "magnon_bandwidth_meV": 11, "mean_spins_with_what_they_induce_μB": {"Nb": 1.0}, "chief_couplings": [{"pair": "Nb–Nb", "distance_Å": 8.29, "neighbours": 4, "spins": "opposed", "J_meV": -1.36}]}, "structure": {"cell": {"a": 8.286, "c": 10.782}, "sites": [["Cs", "4b", 0, 0.5, 0], ["Nb", "2a", 0, 0, 0.2457], ["I", "2a", 0, 0, 0.503], ["I", "8c", 0.2419, 0.2419, 0.2501], ["Br", "2a", 0, 0, 0.0112]], "relaxed_in": "r²SCAN+rVV10", "starting_structure": "a calculated one from the Alexandria database"}, "ground_state": {"method": "r²SCAN+rVV10", "program": "dft", "energy_above_hull_meV_per_atom": 0, "magnetic_order": "antiferromagnetic"}, "notes_on_the_results": {"notes": ["They are fitted to E = −Σ J e·e over pairs of unit vectors, so a positive J favours parallel spins. There are 2 couplings, out to 8.3 Å, which take in those of longer bonds. Of the couplings, 1 is too small to tell from none, and taken as none. The fit misses the energies by 0.02 meV per spin, where those energies span 5.5 meV per spin.", "All of one atom's couplings add up to: Nb +5.44 meV. In such a sum each counts as positive where it favours this order. In the model, parallel spins lie 5.4 meV per spin above this order, with the structure held.", "In the model this order is stable against every small turn, so no spiral, canting or other order lies lower.", "In one direction its order has next to no stiffness, since its layers or chains are hardly coupled or since couplings cancel, and a lone layer or chain of such spins never quite orders. So the Monte Carlo's figure is only an estimate: the temperature at which the order spreads across the finite sample that was simulated, or across one of its layers. Whether and where the real crystal orders would depend on its anisotropy and on quantum fluctuations, which are left out.", "The magnons are from linear spin-wave theory without anisotropy, and long waves travel at 9.7 km/s in the fastest direction. The long waves' speed in the slowest direction couldn't be settled. But the long waves depend too much on distant couplings for that to be given as a value."]}, "run_times": {"this_property": ["r²SCAN+rVV10 single point, 10 runs (spin-polarised): from 18 s (18 atoms, 36 k-points) to 99 s (36 atoms, 16 k-points) on 16 vCPUs (Intel Xeon), summing to 7.1 min.", "UppASD, classical Heisenberg Monte Carlo temperature scan with the model's ground state and spin waves (2 spins and 4 couplings per cell, supercells of some thousands of spins): 37 s on 16 vCPUs (AMD EPYC).", "Together these used 2.1 vCPU-hours."]}}